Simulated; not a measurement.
{"formula": "Mn7SiO12", "space_group": "I4_1/acd", "property": "the elastic constants, and the bulk, shear and Young's moduli", "method": {"name": "small strains, starting from the crystal as relaxed in optB86b-vdW", "program": "VASP 6.6.1", "run_in": "optB86b-vdW", "as_run": ["VASP strained the relaxed crystal, in optB86b-vdW."], "in_general": "The cell is strained slightly along each independent direction, its atoms are relaxed, and the elastic constants are read from the stresses, in the ground state's own method and magnetic order. The moduli are Hill's means for a dense polycrystal at 0 K. They say how a perfect crystal gives at first, and nothing of when it yields or breaks. Our DFT code, VASP or ABINIT gives the forces and stresses, and our own scripts fit the constants to them. Outside our DFT code they also relax the atoms, and they correct VASP's stress for its cutoff."}, "notes": ["VASP strained the relaxed crystal, in optB86b-vdW."], "structure": {"origin_choice": 2, "cell": {"a": 9.456, "c": 18.624}, "sites": [["Mn", "8b", 0, 0.25, 0.125], ["Mn", "16c", 0, 0, 0], ["Mn", "16e", 0.0356, 0, 0.25], ["Mn", "16f", 0.2309, 0.4809, 0.125], ["Si", "8a", 0, 0.25, 0.375], ["O", "32g", 0.0741, 0.1303, 0.9258], ["O", "32g", 0.0974, 0.1022, 0.6936], ["O", "32g", 0.1472, 0.0688, 0.0564]], "relaxed_in": "optB86b-vdW", "starting_structure": "a measured one from the Crystallography Open Database"}, "values": {"bulk_modulus_in_GPa": null, "shear_modulus_in_GPa": null, "Young's_modulus_in_GPa": null}, "notes_on_the_results": {"notes": ["Stiffness: no result. A strained cell's calculation didn't finish."]}, "run_times": {"this_calculation": ["The learned potential PET-OMat, finite-difference Hessian to precondition DFT's relaxation, 5 runs (80 atoms): 35 to 73 s each on 4 vCPUs (AMD EPYC), summing to 4.2 min.", "VASP, optB86b-vdW relaxation in a fixed cell for the elastic constants, unfinished (80 atoms, 5×5×5 k-mesh, spin-polarised): 5.0 h on 32 vCPUs (Intel Xeon).", "Together these used 160 vCPU-hours."]}}